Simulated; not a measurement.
{"formula": "Cu2Ag2Au3", "space_group": "Cmmm", "property": "relaxed structure and formation energy", "method": {"name": "r²SCAN", "program": "dft", "known_error": "On alloys and other crystals with few anions or none in our tests, it missed measured formation enthalpies by 0.05 eV per atom and volumes by 1.5% on average. Its competing phases and elements may have used any of our builds. Put on one zero, their energies agreed within 0.13 meV per atom in nine of ten, but about one magnetic run in fifty ended in another state."}, "notes": ["A learned potential took the relaxation's first steps, and DFT finished it. No distortion of lower symmetry was looked for, except any that an order of spins or orbitals brings, so the crystal may be unstable against one.", "The values with spin–orbit coupling rest on a further run, with no atom moved. All the others leave it out.", "The hull is built from a list of measured and predicted phases of these elements, in the same method. Most of those were relaxed by a learned potential and then loosely by DFT, which in a few left the potential's cell as it was.", "In our tests the cohesive energies of 22 transition metals missed by 0.4 eV per atom on average, and a compound carries its elements' errors in proportion.", "The states at the Fermi level are averaged over about 0.1 eV.", "A label such as Au1 counts that element's sites, in the structure's order.", "The formation energy is relative to fcc Cu, fcc Ag and fcc Au.", "Our list of phases has no other structure of this formula, so none was compared."], "structure": {"cell": {"a": 2.863, "b": 27.69, "c": 2.827}, "sites": [["Cu", "4i", 0, 0.0648, 0], ["Ag", "4i", 0, 0.2065, 0], ["Au", "2c", 0.5, 0, 0.5], ["Au", "4j", 0, 0.3708, 0.5]], "relaxed_in": "r²SCAN", "before_relaxation": {"source": "a calculated one from the Alexandria database", "space_group": "Cmmm", "cell": {"a": 2.866, "b": 28.389, "c": 2.859}, "sites": [["Cu", "4i", 0, 0.0651, 0], ["Ag", "4i", 0, 0.2067, 0], ["Au", "2c", 0.5, 0, 0.5], ["Au", "4j", 0, 0.3703, 0.5]]}}, "values": {"formation_energy_eV_per_atom": -0.025, "energy_above_hull_meV_per_atom": 40, "cohesive_energy_eV_per_atom": 3.42, "band_gap_eV": 0.0, "states_at_fermi_level_per_eV_per_atom": 0.27, "unenhanced_sommerfeld_coefficient_mJ_per_K2_per_mol_of_atoms": 0.63, "density_g_per_cm3": 13.84, "volume_Å3_per_atom": 16.01, "magnetic_order": "none", "formation_energy_with_spin_orbit_eV_per_atom": -0.034, "band_gap_with_spin_orbit_eV": 0.0, "states_at_fermi_level_with_spin_orbit_per_eV_per_atom": 0.28, "dimensions_of_bonding": 3, "is_polar": false, "nearest_neighbours_Å": {"Cu–Au": 2.69, "Ag–Ag": 2.8}, "neighbours": {"Cu": "8 Au (4 at 2.69 and 4 at 2.70 Å) and 4 Cu (2 at 2.83 and 2 at 2.86 Å) [cuboctahedron]", "Ag": "6 Ag (2 at 2.80, 2 at 2.83 and 2 at 2.86 Å) and 4 Au at 2.94 Å", "Au1": "8 Cu at 2.70 Å and 4 Au (2 at 2.83 and 2 at 2.86 Å) [cuboctahedron]", "Au2": "4 Cu at 2.69 Å, 4 Au (2 at 2.83 and 2 at 2.86 Å) and 4 Ag at 2.94 Å [cuboctahedron]"}, "shortest_distances_of_other_pairs_Å": {"Cu–Ag": 3.92}, "lowest_mixture_of_other_formulas": [{"formula": "AgAu", "space_group": "P4/mmm", "share_of_atoms": 0.429, "formation_energy_eV_per_atom": -0.079, "structure_is_by_analogy": true}, {"formula": "Cu3Au", "space_group": "Pm-3m", "share_of_atoms": 0.286, "formation_energy_eV_per_atom": -0.041, "structure_is_from": "the Materials Project"}, {"formula": "CuAgAu2", "space_group": "P4/mmm", "share_of_atoms": 0.286, "formation_energy_eV_per_atom": -0.069, "structure_is_from": "Alexandria"}], "energy_above_that_mixture_meV_per_atom": 40}, "notes_on_the_results": {"notes": ["No lower state came from starting with parallel spins."]}, "run_times": {"relaxation_and_ground_state": ["The learned potential PET-MAD, first guess at the structure, which DFT may not use (7 atoms): 11 s on 4 vCPUs (AMD EPYC).", "r²SCAN single point, 5 runs (7 atoms): from 11 s (280 k-points, light settings) to 23 s (784 k-points) on 4 vCPUs (AMD EPYC), summing to 80 s.", "r²SCAN relaxation (7 atoms, 324 k-points, 5 steps): 23 s on 4 vCPUs (AMD EPYC).", "r²SCAN relaxation (7 atoms, 784 k-points, 5 steps): 16 s on 16 vCPUs (AMD EPYC).", "r²SCAN single point with band energies (7 atoms, 400 k-points, bands at 356 k-points): 12 s on 16 vCPUs (AMD EPYC).", "r²SCAN single point with density of states (7 atoms, 180 k-points, 1,440-point k-mesh for the density of states): 24 s on 4 vCPUs (AMD EPYC).", "r²SCAN+SOC single point with density of states (7 atoms, 180 k-points, 1,440-point k-mesh for the density of states): 27 s on 16 vCPUs (AMD EPYC).", "Together these used 24 vCPU-minutes."]}}